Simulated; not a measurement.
{"property": "core-level binding energies and their shifts (XPS)", "surface": "Si₀.₅Ge₀.₅(100), with OH on each dimer's Si and H on its Ge, on alternate sides of the row", "species": "SiHCl3 (trichlorosilane), after a reaction on the surface. It is split into Cl3HOSi (with OH from the slab, with no bond to the surface) and H (bonded to the surface's Si). Within the adsorbate 1 Si–H bond opened. Within the slab 1 Si–O bond opened.", "structure_from": "r²SCAN+rVV10 in our DFT code relaxed it, after a search with a learned potential. That search was for the whole adsorbate and met this product on the way, so other products may lie lower, and the barrier to it wasn't calculated. In that functional it lies at -1.00 eV from the clean slab and the free adsorbate.", "series": ["Core levels of the products of the adsorption of the chlorosilanes on Si₀.₅Ge₀.₅(100), with OH on each dimer's Si and H on its Ge, on alternate sides of the row, changing the number of Cl", "Core levels of the products of the adsorption of SiHCl3 on the hydroxylated (100) faces of Si and Ge, changing the share of Ge", "Core levels of the products of the adsorption of SiHCl3 on Si₀.₅Ge₀.₅(100), changing how the surface is ended"], "slab": "The slab was cut from the bulk crystal, with 7 atomic layers and an H-capped back. The lowest 2 layers and their H are held. The best arrangements from annealing with the learned potential PET-MAD-S were at most 0.01 eV lower in DFT. Here its cell has 29 Si, 28 Ge, 25 H, 4 O and 3 Cl in all, on 1.22 nm², which makes 0.82 of the added species per nm². The alloy is one random arrangement, with each layer half Ge and every dimer Si–Ge, whereas Ge gathers at a real face.", "definition": "A binding energy is the energy that takes one electron out of that atom's core shell, with the other electrons relaxed and the nuclei held, as in the main line of an X-ray photoelectron spectrum (XPS). It counts from the clean face's vacuum level, with the substrate's own lines held where they are on the clean face, as spectra are aligned in practice. A measured spectrum counts from the sample's Fermi level, and so lies several eV lower, so it's the distances between the lines here, the substrate's included, that compare with one. A shift is this line less the other, so that a positive one is a higher binding energy. Its initial-state part is the change in the depth of the shell's Kohn–Sham level without a hole, and its final-state part is the rest, which is negative where the hole is better screened. Satellites, multiplets and vibrations are left out.", "method": "Plane-wave PAW DFT in VASP 6.6.1, in r²SCAN, HSE06 and PBEsol, all on that one structure, with a cutoff of 450 eV, real-space projectors, Gaussian smearing of 0.05 eV, a shifted 2×2 mesh, and the Coulomb kernel cut off across the vacuum. The PAW files are Si_GW, Ge_d, H, O and Cl_GW. Each energy is the difference of two self-consistent total energies, with and without the hole (ΔSCF). The hole is spherical and has no spin, and the rest of the core is frozen. The runs have no spin. The electron leaves the slab. Our own classical correction turns the thin slab, with a hole in every cell, into a thick solid with one hole. It treats the hole as a charge in a layered dielectric (after Komsa and Pasquarello, Phys. Rev. Lett. 110, 095505, 2013), whose permittivity is the slab's own answer to a field in r²SCAN. With a hole the bands' fillings are held, with few or no empty bands, so VASP's warnings of too few bands and of their order are expected. The energy is minimised until a step gains under 3 meV, or for at most 16 steps (twice, if those still gain over 30), in PBEsol from the ground state's orbitals, and then in each other functional from the last one's. That aims at the state which grows out of the ground state, though where the hole pulls an empty level down, electrons can drift into it. Ge's 3d shell is in the valence, so a hole in its 3p shell stands in for one in 3d. HSE06 took one point of that mesh, plus r²SCAN's change from there to the whole mesh. Charges are Bader's, from critic2, and count the hole's own. They're only a rough guide to a shift, since a hole makes its atom's basin swell, and the border between two atoms of one element moves easily. So a species' gain of Bader electrons overstates what the hole draws from the slab, most of all where its atom is bonded to the surface. A bond here is a distance within about 0.4 Å of the sum of two covalent radii. For H that is 0.3 Å, so a line's fragment may be named without an H that bridges to the surface.", "scale": "The calculation gives only differences, so each functional is made to match one measured line of each element, which no shift depends on: Si 2p3/2 at 107.1 eV in SiH4 gas (our estimate from the 107.3 eV that Ozaki et al., 2016 give for Si 2p, which we take for the doublet's centre); Cl 2p3/2 at 207.39 eV in HCl gas (as given by Beach, 1985); O 1s at 539.9 eV in H2O gas (as given by Ozaki et al., 2016); Ge 3d5/2 at 36.85 eV in GeH4 gas (our estimate from the unresolved doublet's 36.9 eV in Perry and Jolly, 1973, on a later calibration).", "known_errors": "Our lab check was on bare and ended faces of Si, Ge, diamond and SiC, small organic molecules on Si and Ge, and bare III–V faces. r²SCAN missed 31 measured shifts between two lines of one element in one sample by 0.12 eV on average, or 25% of their mean size (HSE06 by 0.12 eV and PBEsol by 0.14 eV), and by 0.6 at most, and had the right sign in 24 of the 25 of 0.2 eV or more. It missed 6 distances between lines of unlike elements by 0.17 eV on average, or 0.06% (HSE06 by 0.16 eV and PBEsol by 0.24 eV), and by 0.3 at most. In a change of those from one species or surface to another it missed by 0.23 eV, or 25% of the changes' mean size. That met our own marks. It had no case like this one, with such a species on this sort of substrate, so these values' errors may be larger. On the molecules by which we chose the PAW files, r²SCAN's shifts differed on average from those of all-electron PySCF, whose whole core relaxes, by 0.18 eV for Si (7%; 6 molecules; 0.11 eV in the final-state part alone), 0.09 eV for Cl (3%; 7 molecules; 0.03 eV in the final-state part alone), 0.03 eV for O (2%; 8 molecules; 0.05 eV in the final-state part alone) and 0.04 eV for Ge (1%; 5 molecules; 0.10 eV in the final-state part alone). In tests on a few insulators and semiconductors, a line moved by 0.03 eV on average and 0.16 at most with the holes twice as far apart, at the same coverage (21 holes, in PBEsol); by 0.03 eV on average and 0.10 at most with a thicker slab (9 holes, in PBEsol); by 0.01 eV on average and 0.08 at most with a finer k-mesh (15 holes, in PBEsol); by 0.03 eV on average and 0.13 at most with a cutoff of 600 eV and exact projectors (9 holes, in r²SCAN). Between our thin slabs of one compound, the distance of the substrate's own lines from each other varies by up to about 0.4 eV (0.7 in SrTiO₃). No shift of a surface species from a free molecule was checked against measurements, and such a one also has the error of the face's vacuum level. The lines are for this coverage, and include the field of the species in the other cells. In three PBEsol tests outside metals, a quarter of the coverage moved a line by 0.14 to 0.37 eV, or 14 to 27% of the species' change to the vacuum level. A line also depends on its structure: bonds 0.02 Å shorter moved one molecule's Hf 4f by 0.22 eV.", "substrate": {"about": "Its own lines are of a hole on one atom near the clean slab's middle, which is only 6 Å under its outermost atoms, moved by their initial-state shifts to the mean of that element's atoms there.", "binding_energy_eV": {"Si 2p3/2": {"r²SCAN": 103.64, "HSE06": 103.74, "PBEsol": 103.76}, "Ge 3d5/2": {"r²SCAN": 33.32, "HSE06": 33.42, "PBEsol": 33.37}}, "standard_deviation_of_those_atoms'_levels_in_r²SCAN_eV": {"Si": 0.15, "Ge": 0.1}, "electronic_permittivity_in_the_slab's_middle_in_r²SCAN": 12.3, "change_of_the_vacuum_level_from_the_clean_face's_in_r²SCAN_eV": 0.34}, "lines": [{"line": "Si 2p3/2", "atom": "Si1", "which_is": "Si in Cl3Si, bonded to 3 Cl, and to O of the surface", "atoms_like_it_with_itself": 1, "bond_lengths_ang": {"Cl": [2.03, 2.04, 2.04], "surface O": [1.6]}, "height_over_the_clean_face's_outermost_heavy_atom_ang": 1.8, "binding_energy_eV": {"r²SCAN": 108.19, "HSE06": 108.29, "PBEsol": 107.94}, "shifts": [{"from": "the substrate's own line", "eV": {"r²SCAN": 4.55, "HSE06": 4.55, "PBEsol": 4.18}, "initial-state_part_in_r²SCAN_eV": 2.48, "final-state_part_in_r²SCAN_eV": 2.07}, {"from": "free SiHCl3's Si bonded to H and 3 Cl", "eV": {"r²SCAN": -1.36, "HSE06": -1.32, "PBEsol": -1.44}, "initial-state_part_in_r²SCAN_eV": -0.2, "final-state_part_in_r²SCAN_eV": -1.16}], "in_r²SCAN": {"bader_charge_without_and_with_the_hole_e": [2.99, 2.67], "species'_gain_of_bader_electrons_with_the_hole": 0.24, "correction_for_the_hole's_images_already_included_eV": 3.17}}, {"line": "Cl 2p3/2", "atom": "Cl2", "which_is": "Cl in Cl3Si, bonded to Si", "atoms_like_it_with_itself": 3, "bond_lengths_ang": {"Si": [2.04]}, "height_over_the_clean_face's_outermost_heavy_atom_ang": 2.0, "binding_energy_eV": {"r²SCAN": 204.92, "HSE06": 204.95, "PBEsol": 204.87}, "shifts": [{"from": "free SiHCl3's Cl bonded to Si", "eV": {"r²SCAN": -1.68, "HSE06": -1.64, "PBEsol": -1.72}, "initial-state_part_in_r²SCAN_eV": -0.43, "final-state_part_in_r²SCAN_eV": -1.25}], "in_r²SCAN": {"bader_charge_without_and_with_the_hole_e": [-0.75, 0.03], "species'_gain_of_bader_electrons_with_the_hole": 0.09, "range_of_the_like_atoms'_initial-state_shifts_from_this_one_eV": [-0.06, 0.01], "correction_for_the_hole's_images_already_included_eV": 3.17}}, {"line": "O 1s", "atom": "O3", "which_is": "surface O bonded to H, and to Si of the species", "atoms_like_it_with_itself": 1, "bond_lengths_ang": {"H": [0.99], "species Si": [1.6]}, "hydrogen_bonds": ["donated to O, 1.70 Å from the H"], "height_over_the_clean_face's_outermost_heavy_atom_ang": 0.3, "binding_energy_eV": {"r²SCAN": 536.93, "HSE06": 536.92, "PBEsol": 536.87}, "in_r²SCAN": {"bader_charge_without_and_with_the_hole_e": [-1.52, -0.92], "correction_for_the_hole's_images_already_included_eV": 2.94}}, {"line": "Si 2p3/2", "atom": "Si4", "which_is": "surface Si bonded to H, Si and 2 Ge", "atoms_like_it_with_itself": 1, "bond_lengths_ang": {"H": [1.49], "Si": [2.35], "Ge": [2.39, 2.44]}, "height_over_the_clean_face's_outermost_heavy_atom_ang": -1.6, "binding_energy_eV": {"r²SCAN": 103.78, "HSE06": 103.87, "PBEsol": 103.86}, "shifts": [{"from": "the substrate's own line", "eV": {"r²SCAN": 0.15, "HSE06": 0.14, "PBEsol": 0.1}, "initial-state_part_in_r²SCAN_eV": -0.09, "final-state_part_in_r²SCAN_eV": 0.24}], "in_r²SCAN": {"bader_charge_without_and_with_the_hole_e": [0.86, -0.29], "correction_for_the_hole's_images_already_included_eV": 2.4}}], "agreement_of_the_functionals": {"shifts_whose_sign_they_agree_on": 3, "shifts_whose_sign_they_disagree_on": 0, "other_shifts_within_0.1_eV_of_zero_in_one_or_more": 1, "their_mean_span": "0.16 eV, or 8% of the shifts' mean size"}, "clean_face's_top_atoms'_binding_energies_in_r²SCAN_eV": ["O bonded to H and Si, 0.0 Å deep: 536.54", "Si bonded to O and 3 Ge, 1.5 Å deep: 104.56", "Si bonded to O, Si and 2 Ge, 1.6 Å deep: 104.53", "Si bonded to O, 2 Si and Ge, 1.6 Å deep: 104.51"], "structure": {"about": "In Å, with z along the outward normal. The atoms with lines are numbered, and the rest of the species and the slab's nearest atoms follow.", "cell_ang": [[11.067, 0.0, 0.0], [0.0, 11.067, 0.0], [0.0, 0.0, 24.0]], "atoms": ["Si1 0.00 0.00 0.00", "Cl2 -1.19 -1.64 0.19", "O3 0.60 0.09 -1.48", "Si4 -2.77 0.54 -3.34", "Cl -1.15 1.62 0.42", "Cl 1.50 -0.12 1.38", "H 1.58 0.11 -1.58", "H -2.47 0.11 -1.94", "Si -3.68 -1.20 -4.61", "Ge -0.92 1.53 -4.48", "Ge -4.51 2.26 -3.31", "O 3.26 0.07 -1.88", "H 0.64 -2.87 -1.89", "H 0.46 3.11 -1.84", "H 3.84 0.62 -1.35", "H -4.95 2.59 -1.87", "Si -4.99 0.07 -6.09", "H -1.59 -4.86 -1.30"]}, "run_times": ["the ground state of a slab in VASP, in PBEsol and then r²SCAN, with its answer to a field (89 atoms): 978 s on 16 vCPUs (Intel Xeon).", "the ground state of a slab in VASP, in PBEsol and then r²SCAN and then HSE06 (89 atoms): 1,227 s on 16 vCPUs (AMD EPYC).", "a core hole of a slab in VASP, in PBEsol and then r²SCAN, 4 runs (89 atoms): 438 to 585 s each on 16 vCPUs (AMD EPYC, Intel Xeon).", "a core hole of a slab in VASP, in PBEsol and then r²SCAN and then HSE06, 4 runs (89 atoms): 748 to 1,159 s each on 16 vCPUs (AMD EPYC, Intel Xeon)."]}